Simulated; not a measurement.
{"formula": "RbLiZnO2", "space_group": "I-4m2", "property": "effective masses", "method": {"name": "r²SCAN without spin–orbit coupling or phonons, as the bare bands' conductivity masses, averaged over each edge's carriers at 300 K", "program": "The DFT code and BoltzTraP2 26.3.1", "known_error": "We have no test on bands as narrow as its holes', whose masses depend strongly on the functional, and whose real carriers often hop as small polarons, while in our tests the electrons' masses of 12 semiconductors were 8% off HSE06's."}, "notes": ["A carrier's mass is the harmonic mean over directions.", "The distance to the next band is the least at one k-point, among the states within 0.1 eV of the edge.", "Coordinates of k are in the reciprocal axes of the conventional cell.", "The remaining notes are on the crystal's structure and ground state.", "The gap in r²SCAN is typically 20 to 30% too narrow, by our tests."], "values": {"electron_mass_mₑ": 0.36, "electron_masses_by_direction_mₑ": {"in the ab plane": 0.35, "along c": 0.37}, "electron_density_of_states_mass_mₑ": 0.35, "effective_density_of_conduction_states_at_300_K_per_cm3": 5.2e+18, "conduction_bottom_at": "Γ", "distance_to_the_next_conduction_band_eV": 2.97, "hole_mass_mₑ": 3.4, "hole_masses_by_direction_mₑ": {"in the ab plane": 3.5, "along c": 3.3}, "hole_density_of_states_mass_mₑ": 7.1, "effective_density_of_valence_states_at_300_K_per_cm3": 4.8e+20, "valence_top_at": "near k = (0.12, 0.12, 0)", "distance_to_the_next_valence_band_eV": 0.09}, "structure": {"cell": {"a": 3.488, "c": 11.495}, "sites": [["Rb", "2a", 0, 0, 0], ["Li", "2c", 0, 0.5, 0.25], ["Zn", "2d", 0, 0.5, 0.75], ["O", "4e", 0, 0, 0.3322]], "relaxed_in": "r²SCAN", "starting_structure": "a calculated one, made by putting other elements into a structure from the Materials Project or the Crystallography Open Database and relaxing it with the learned potential PET-OMat"}, "ground_state": {"method": "r²SCAN", "program": "dft", "energy_above_hull_meV_per_atom": 0, "magnetic_order": "none"}, "run_times": {"this_property": ["r²SCAN single point with band energies, 6 runs (5 atoms, 147 k-points): from 3 s (bands at 28 k-points) to 10 s (bands at 320 k-points) on 4 vCPUs (AMD EPYC), summing to 38 s.", "BoltzTraP2, band interpolation and Boltzmann transport (5 atoms, 4 bands, 451 irreducible k-points): 27 s on 4 vCPUs (Intel Xeon).", "Together these used 4.3 vCPU-minutes."]}}